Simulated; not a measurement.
{"series": "Interstitials at the perfect screw dislocation (glide set) in InP", "what_changes": "the defect", "about": "These values are gathered from the members' own records, and the series may have further members that aren't given here. A pair of members is compared in the methods that have both. The methods disagree on it if two put it in opposite orders, each by more than any stated margin, and it's otherwise too close to tell if one is within that margin. Signs are counted likewise. A percentage is null where the mean size is within the margin. Agreement between methods doesn't show that they're right.", "quantities": [{"quantity": "the binding energy at the best place found, with the Fermi level at mid-gap unless a note says otherwise, in eV (positive for attraction)", "methods_and_checks": ["Plane-wave PAW DFT, on periodic arrays of dislocations 1 to 4 nm apart. r²SCAN relaxed the structures, and the other methods are single points. This kind of calculation missed its small check against measurements. In Si, r²SCAN binds neutral O 44% and neutral B 90% more strongly than measured, and neutral Au 53% more weakly, though measurements average over sites. A weaker check of sites, mostly against images of nitride alloys, passed with 9 of 10: in eight cases in GaN, AlN and diamond (four from one experiment) r²SCAN puts the solute on the observed side of the core, as its size alone would, and in GaN it picks the dislocation that gathers more Al, but not the one that gathers more Mg. Binding energies in other hosts, and the charge levels, are unchecked."], "members": [{"member": "H", "note": "Its charge is +1 at the core and +1 in the perfect crystal.", "r²SCAN": 1.03, "HSE06": 1.03, "dielectric-dependent r²SCAN hybrid": 1.06}, {"member": "Li", "note": "Its charge is +1 at the core and +1 in the perfect crystal.", "r²SCAN": 0.28, "HSE06": 0.26, "dielectric-dependent r²SCAN hybrid": 0.27}, {"member": "Be", "note": "Its charge is 0 at the core and +2 in the perfect crystal.", "r²SCAN": 1.6, "HSE06": 1.49, "dielectric-dependent r²SCAN hybrid": 1.69}, {"member": "O", "r²SCAN": 1.24, "HSE06": 1.17, "dielectric-dependent r²SCAN hybrid": 1.22}, {"member": "F", "note": "Its charge is +1 at the core and −1 in the perfect crystal.", "r²SCAN": 1.74, "HSE06": 2.11, "dielectric-dependent r²SCAN hybrid": 1.88}, {"member": "Ni", "note": "Its charge is +1 at the core and +1 in the perfect crystal.", "r²SCAN": 0.97, "HSE06": 0.62, "dielectric-dependent r²SCAN hybrid": 0.81}, {"member": "Cu", "note": "Its charge is +1 at the core and +1 in the perfect crystal. Its record lists doubts.", "r²SCAN": 0.86, "HSE06": 0.87, "dielectric-dependent r²SCAN hybrid": 0.93}], "agreement": {"margin": 0.03, "all methods": {"on_each_member's_sign": {"agree": 7, "disagree": 0}, "on_each_pair's_order": {"agree": 20, "disagree": 1}}, "HSE06 against r²SCAN": {"on_each_member's_sign": {"agree": 7, "disagree": 0}, "on_each_pair's_order": {"agree": 20, "disagree": 1}, "mean_difference": -0.0243, "mean_absolute_difference_as_percent_of_the_mean_size": 12.0, "mean_absolute_difference_in_changes_between_members_as_percent_of_their_mean_size": 40.3}, "dielectric-dependent r²SCAN hybrid against r²SCAN": {"on_each_member's_sign": {"agree": 7, "disagree": 0}, "on_each_pair's_order": {"agree": 20, "disagree": 1}, "mean_difference": 0.02, "mean_absolute_difference_as_percent_of_the_mean_size": 6.7, "mean_absolute_difference_in_changes_between_members_as_percent_of_their_mean_size": 19.6}}}]}